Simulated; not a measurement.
{"formula": "CaMnCoC2", "space_group": "I-4m2", "property": "magnetic ground state among collinear orders", "method": {"name": "r²SCAN", "program": "dft", "known_error": "On metals of V to Ni other than oxides and halides in our tests, it told rightly whether a magnet has a net moment or is an antiferromagnet in 82 of 96, made strong magnets' net moments 14% too large on average, and gave moments to 13 of 22 that have no magnetic order. Its competing phases and elements may have used any of our builds. Put on one zero, their energies agreed within 0.13 meV per atom in nine of ten, but about one magnetic run in fifty ended in another state."}, "notes": ["The moments are spins alone, and a site's is that within a sphere whose radius is about 0.4 of its atom's shortest bond.", "r²SCAN puts the magnetic metals Cr, Fe and Co too low in energy beside many of their compounds, so one that has been made can seem unstable, most of all where that element is among its competing phases.", "Plain r²SCAN's moments in the antiferromagnetic metals that we tested were about right where the measured ones are large, but 1 to 2 μB too high where those are about 2 μB or less. Plain r²SCAN also gives moments, small or large, to many metals that have no magnetic order."], "caution": "Some of these results are doubtful; see the notes after them.", "values": {"magnetic_order": "antiferromagnetic", "kind_of_order_is_decided_in_this_method": false, "net_moment_μB_per_formula_unit": 0.0, "site_moments_μB": {"Mn": [1.75, -1.75], "Co": [0.47, -0.47], "C": [0.09, -0.09]}, "list_of_orders": [{"order": "the ground state's order (spins opposed in none of the Mn–Mn pairs at 3.45 Å and all at 5.59 Å)", "energy_meV_per_magnetic_atom": -3.2}, {"order": "parallel spins on Mn with Co opposed", "energy_meV_per_magnetic_atom": 0}, {"order": "spins opposed in half of the Mn–Mn pairs at 3.45 Å and half at 5.59 Å (1.2 μB on Mn)", "energy_meV_per_magnetic_atom": 61}, {"order": "spins opposed in all of the Mn–Mn pairs at 3.45 Å and half at 5.59 Å (0.7 μB on Mn)", "energy_meV_per_magnetic_atom": 113}]}, "structure": {"cell": {"a": 3.447, "c": 10.068}, "sites": [["Ca", "2a", 0, 0, 0], ["Mn", "2c", 0, 0.5, 0.25], ["Co", "2d", 0, 0.5, 0.75], ["C", "4e", 0, 0, 0.3374]], "relaxed_in": "r²SCAN", "starting_structure": "a calculated one from the Alexandria database"}, "ground_state": {"method": "r²SCAN", "program": "dft", "energy_above_hull_meV_per_atom": 160}, "notes_on_the_results": {"notes": ["By their coarse meshes of k-points, the list's energies can be several meV off.", "The magnetic order is undecided, since the lowest states are too close to rank with confidence. One of them has a net moment of 0.8 μB per formula unit, and the values are for another. Spins are parallel out to 4.87 Å, and opposed in all of the Mn–Mn pairs at 5.59 Å and in none at 6.89 Å. The spins form alternating (001) layers, 5.0 Å apart.", "This is the lowest state found from 15 collinear starts. The list's distances and energies, per Mn, are from rougher runs with fewer k-points, on one structure close to the final one. With the two compared states relaxed and with the full k-points, this state lies 2.6 meV per Mn below the state whose large Mn spins are parallel."]}}